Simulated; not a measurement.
{"step": "Ta(CH3)3(NH3)Cl2* → Ta(CH3)3Cl2* + NH3*", "face": "ε-TaN(10-11)", "about": "Part of a network of reactions for the thermal atomic layer deposition of TaN on itself. The slab was cut from the crystal at rev-vdW-DF2's lattice (a = 5.210, c = 2.913 Å), and is 9.2 Å thick, with its lowest 58% of atoms held and N outermost. In rev-vdW-DF2 it had the lowest surface energy of 12 endings with the film's own formula, of 4 low-index faces that aren't polar, each in its smallest cell. In rev-vdW-DF2's tests of this slab with Cl, CO and an adatom, a finer k-mesh than the energies' moved an energy of adsorption by up to 0.02 eV (0.7%), a wider cell (where the site was the same) by 0.006 eV (0.3%), and more held layers by 0.03 eV (1.1%), where the percentages are of those energies' mean size. Vibrations are taken on a rigid slab, so by the reduced mass the stretch of a bond to one of its N, other than H's, can be a quarter or more too low. The film is taken to be this form of the crystal, though it may grow in another, or be amorphous.", "method": "Plane-wave PAW DFT in our DFT code. rev-vdW-DF2 made the structures and vibrations, from starts that learned potentials proposed, and r²SCAN+rVV10, optB88-vdW and RPBE are single points on those structures. optB88-vdW is close kin to rev-vdW-DF2, so their agreement shows little, and RPBE has no dispersion, so it binds large fragments too weakly. A star marks what is adsorbed. Each fragment is alone in its cell on a clean face, where a film that grows is crowded and rough. Energies are electronic, with no zero-point energy unless they say so. The slab is Ta48N48, with its lowest 56 atoms held, in a cell of 1.12 nm² by 27.5 Å, with a dipole correction. Its k-mesh is 2×2 shifted for structures and 3×3 shifted for energies, which are extrapolated from a Gaussian smearing of 0.2 eV. Each energy had a search for lower electronic states. rev-vdW-DF2's also tested for a magnet, and the other methods have spin only where it found one. Wavenumbers are with the slab held still, so by the reduced mass the stretch of a bond to one of its atoms is too low, by up to about half where that atom is much the lighter. Reactants and products are each at their lowest found, and apart, from runs that aren't among those timed here. For a metal complex that any cycle doses, a whole silane, H2, O2, O3 and N2O, that is only among the forms in which it lands from the gas. Atoms count as bonded within 1.22 times the sum of their covalent radii plus 0.1 Å, and hollows of different stacking aren't told apart.", "search": "The learned potential PET-MAD began 18 scans and 40 guesses with the bonds half made, and refined the lowest, which it also tried at 24 other places. Another learned potential climbed from 32 copies of the lowest tops. A second search began from a low pose of Ta(CH3)3(NH3)Cl2* that DFT had relaxed. DFT tried 3 of the lowest paths, and a lower one may exist. Moves between sites and conformers are taken to be faster than the step. One calculator jumped between all these structures, which is the likely cause of any warning on its trajectory's energy.", "known_errors": ["Against 15 barriers of small molecules on Ru, Rh, Ir and NiAl, derived from measurements (three are those of functionals that match molecular beams, one of them RPBE), the mean absolute error was 0.41 eV (46% of the mean size) in rev-vdW-DF2, 0.50 (55%) in r²SCAN+rVV10, 0.35 (39%) in optB88-vdW and 0.16 (18%) in RPBE. On average rev-vdW-DF2 put the 7 from the gas 0.56 eV (77%) too low, the 5 splittings on the surface 0.29 eV (31%) too low and the 3 recombinations 0.28 eV (22%) too high. In rev-vdW-DF2, 29 differences between them of over 0.2 eV (0.87 on average) were 58% off, and 86% had the right sign. So rev-vdW-DF2 missed our pass mark (0.2 eV and 25%, with differences under 50% off and 85% right in sign). RPBE met it. Trends between faces are barely tested. No measured case had a halogen, a precursor or a large ligand, or was on Mo or a silicide.", "In all 26 whole reactions that were checked against tabulated enthalpies (of metal halides, carbonyls and RuO₄), all four methods put the way from the gaseous precursor to the film too far uphill, by a mean 1.6 to 1.9 eV a molecule (47% to 57% of the mean size). Their spread doesn't show this error, and how it's shared among the steps is unknown.", "A random 162 steps were searched again on PET-MAD alone, about three times as hard and from another seed. In rev-vdW-DF2 its top was over 0.1 eV lower (about 14% of a typical barrier) in 24, and that much higher in 11. Only 10 of the lower ones were converged saddles that lead to the products, and those were at most 0.5 eV lower.", "As a test of the program alone, VASP made r²SCAN+rVV10 single points on the same structures for 1099 steps of smaller fragments without spin. Its barriers differed from our DFT code's by a mean 0.004 eV (0.6% of their mean size), and by at most 0.03."], "outcome": "The top is a saddle that was converged on DFT's forces, with a negative curvature along its mode. DFT relaxations from its two sides gave the structures before and after it. Those could stop at 0.05 eV/Å, so either may be a shelf and no true minimum.", "top_above_the_reactants_eV": {"rev-vdW-DF2": 0.58, "r²SCAN+rVV10": 0.6, "optB88-vdW": 0.55, "RPBE": 0.33, "range": "0.27 eV, 52% of their mean size (0.05 eV without RPBE)"}, "reaction_energy_eV": {"rev-vdW-DF2": -1.02, "r²SCAN+rVV10": -1.11, "optB88-vdW": -1.01, "RPBE": -1.19, "range": "0.18 eV, 17% of their mean size (0.10 eV without RPBE)", "signs": "agree"}, "rates": {"about": "By transition-state theory, at kT/h over the highest in free energy of the top and the two sides, with no tunnelling, diffusion or count of equivalent paths. Where two fragments meet, a constant is per site, and is to be multiplied by both coverages. The adsorbate's atoms vibrate harmonically on a rigid slab, with imaginary modes and those under 50 cm⁻¹ raised to that, which understates the entropy of what is loosely bound.", "°C": [200, 300, 400], "forward": {"rev-vdW-DF2_zero_point_change_to_the_top_eV": -0.12, "rev-vdW-DF2_prefactor_over_the_top_at_300_°C_per_s": "2.6e+14", "log10_rate_constant_per_s": {"rev-vdW-DF2": [9.4, 10.4, 11.1], "r²SCAN+rVV10": [9.2, 10.3, 11.0], "optB88-vdW": [9.7, 10.7, 11.3], "RPBE": [12.1, 12.6, 13.0], "range": [2.9, 2.3, 2.0], "range_without_RPBE": [0.5, 0.4, 0.3]}}, "backward": {"rev-vdW-DF2_zero_point_change_to_the_top_eV": -0.04, "rev-vdW-DF2_prefactor_over_the_top_at_300_°C_per_s": "1.6e+13", "log10_rate_constant_per_s": {"rev-vdW-DF2": [-3.5, -0.5, 1.6], "r²SCAN+rVV10": [-4.6, -1.4, 0.8], "optB88-vdW": [-3.1, -0.2, 1.9], "RPBE": [-2.6, 0.2, 2.2], "range": [2.0, 1.6, 1.4], "range_without_RPBE": [1.5, 1.2, 1.1]}}}, "in_rev-vdW-DF2": {"apart": {"Ta(CH3)3(NH3)Cl2*": "Ta to 1 N and 4 Ta; C to 1 Ta; Cl to 1 Ta (×2)", "Ta(CH3)3Cl2*": "Ta to 1 N and 4 Ta; C to 1 Ta; H to 1 Ta; Cl to 1 Ta (×2)", "NH3*": "N to 1 Ta"}, "along_the_path": {"before": {"eV_against_the_top_on_the_structures_mesh": -0.58, "parting_Ta1–N16_Å": 2.31, "bonded": "Ta to 1 N and 4 Ta; C to 1 Ta; Cl to 1 Ta (×2)"}, "top": {"eV_against_the_top_on_the_structures_mesh": 0.0, "parting_Ta1–N16_Å": 3.48, "bonded": "Ta to 1 N and 4 Ta; C to 1 Ta; Cl to 1 Ta (×2)"}, "after": {"eV_against_the_top_on_the_structures_mesh": -0.86, "parting_Ta1–N16_Å": 3.94, "bonded": "Ta to 1 N and 4 Ta; C to 1 Ta; Cl to 1 Ta (×2); N to 1 Ta"}}, "at_the_top": {"bonds_to_the_slab_Å": {"Ta1–N(s)": [2.16], "Ta1–Ta(s)": [2.93, 3.1, 3.44, 3.58], "C2–Ta(s)": [2.26], "Cl14–Ta(s)": [2.45], "Cl15–Ta(s)": [2.44]}, "own_bonds_Å": {"Ta1–C2": 2.58, "Ta1–H4": 2.08, "Ta1–C6": 2.22, "Ta1–C10": 2.26, "Ta1–Cl14": 2.55, "Ta1–Cl15": 2.65}, "bader_charge_e": -0.73, "bader_charges_e": {"Ta1": 1.81, "C2": -0.53, "C6": -0.38, "C10": -0.38, "Cl14": -0.6, "Cl15": -0.61, "N16": -1.0}, "work_function_eV": {"clean": 4.28, "with_it": 4.44}, "d_band_centre_of_the_bonded_atoms_when_clean_eV": 0.9, "largest_move_of_a_slab_atom_Å": 0.29, "wavenumbers_cm-1": "70i 63 65 75 87 105 119 132 140 144 158 163 177 198 206 236 246 251 275 281 290 295 308 409 434 460 478 592 629 635 692 706 722 1030 1128 1163 1266 1318 1347 1383 1399 1404 1440 1601 1610 2691 2852 2898 2925 2947 2996 3005 3021 3043 3325 3447 3456", "structure_Å": "Ta1 0.00 0.00 1.55; C2 -2.57 0.22 1.63; H3 -3.25 -0.65 1.69; H4 -1.86 0.01 2.48; H5 -3.08 1.12 1.99; C6 1.96 0.90 2.07; H7 2.14 0.84 3.16; H8 2.06 1.96 1.78; H9 2.75 0.32 1.56; C10 -0.19 0.00 3.80; H11 0.63 -0.68 4.08; H12 0.02 0.98 4.24; H13 -1.11 -0.40 4.25; Cl14 -0.91 -2.36 1.91; Cl15 -0.73 2.51 1.95; N16 2.25 -2.35 2.79; H17 3.22 -2.22 2.50; H18 1.90 -3.21 2.35; H19 2.27 -2.53 3.80; Ta(s) 0.70 0.41 -1.27; Ta(s) -2.65 0.32 -0.62; Ta(s) -0.50 2.93 -0.44; Ta(s) -0.55 -2.24 -0.51; N(s) 1.12 -1.15 0.10"}}, "run_times": ["a search for a fragment's poses with the learned potential PET-MAD (115 atoms): 1,568 s on 16 vCPUs (AMD EPYC).", "a search for a step's saddles with the learned potential PET-MAD, 2 runs (115 atoms): 1,861 to 3,410 s each on 16 vCPUs (AMD EPYC, Intel Xeon).", "rev-vdW-DF2 search for a saddle and its ends in our DFT code, with the learned potential PET-MAD choosing the steps, 3 runs (115 atoms): 1,311 to 2,640 s each on 16 vCPUs (AMD EPYC, Intel Xeon).", "rev-vdW-DF2 relaxation of a slab in our DFT code (96 atoms): 72 s on 16 vCPUs (AMD EPYC).", "rev-vdW-DF2 single point on a slab in our DFT code, with a search for lower electronic states, 2 runs (96 atoms): 88 to 674 s each on 16 vCPUs (AMD EPYC, Intel Xeon).", "r²SCAN+rVV10 single point on a slab in our DFT code, with a search for lower electronic states, 2 runs (96 to 115 atoms): 280 to 1,151 s each on 16 vCPUs (AMD EPYC, Intel Xeon).", "optB88-vdW single point on a slab in our DFT code, with a search for lower electronic states, 2 runs (96 to 115 atoms): 127 to 169 s each on 16 vCPUs (AMD EPYC, Intel Xeon).", "RPBE single point on a slab in our DFT code, with a search for lower electronic states, 2 runs (96 to 115 atoms): 103 to 125 s each on 16 vCPUs (AMD EPYC, Intel Xeon).", "searches for saddles and their ends with a learned potential, and not DFT (115 atoms): 66 s on one shared H100.", "a run of our DFT code that needed more memory (115 atoms): 675 s on 16 vCPUs (AMD EPYC).", "rev-vdW-DF2 single point on a slab in our DFT code, with a search for lower electronic states (115 atoms): 462 s on 32 vCPUs (Intel Xeon).", "rev-vdW-DF2 force constants of an adsorbate by finite differences in our DFT code, 4 runs (115 atoms): 752 to 1,157 s each on 16 vCPUs (AMD EPYC)."]}